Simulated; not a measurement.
{"formula": "RbK2AlAs2", "space_group": "Ibam", "property": "refractive index and optical absorption", "method": {"name": "r²SCAN+rVV10 by independent particles, moved to HSE06's gap, without excitons, local fields, phonons or spin–orbit coupling", "program": "dft", "known_error": "In our tests on 54 crystals with direct gaps over 1.2 eV, it missed the refractive index measured below the gap by 3% on average, while Abbe numbers were about a quarter too high, and absorption near the edge was often only half the measured."}, "notes": ["The onsets share the error of HSE06's gap. In our tests on 150 semiconductors to which it gave 1 to 4 eV, HSE06 missed the measured gap by 0.3 eV on average, and was up to about 1 eV too narrow in ionic ones."], "caution": "Some of these results are doubtful; see the notes after them.", "values": {"refractive_index_at_long_wavelengths": 2.49, "electronic_permittivity": 6.22, "refractive_index_at_589_nm": 2.94, "refractive_index_at_589_nm_by_polarisation": {"along a": 3.0, "along b": 2.94, "along c": 2.87}, "birefringence_at_long_wavelengths": 0.074, "birefringence_at_589_nm": 0.134, "abbe_number": null, "onset_of_direct_absorption_at_1_per_μm_eV": 1.59, "onset_above_band_gap_eV": 0.48, "onset_of_direct_absorption_at_10_per_μm_eV": 2.22, "direct_absorption_at_589_nm_per_μm": 7.5, "efficiency_of_an_ideal_solar_cell_0.5_μm_thick_by_direct_absorption_percent": 19.2}, "structure": {"cell": {"a": 8.254, "b": 14.013, "c": 6.637}, "sites": [["Rb", "4a", 0, 0, 0.25], ["K", "8j", 0.1899, 0.3173, 0], ["Al", "4b", 0.5, 0, 0.25], ["As", "8j", 0.1717, 0.5922, 0]], "relaxed_in": "r²SCAN+rVV10", "starting_structure": "a calculated one from the Alexandria database"}, "ground_state": {"method": "r²SCAN+rVV10", "program": "dft", "energy_above_hull_meV_per_atom": 23, "magnetic_order": "none"}, "notes_on_the_results": {"notes": ["Every transition is moved up by 0.35 eV, which makes the least direct gap 1.11 eV, as in HSE06. That is also its band gap.", "The transition across r²SCAN+rVV10's least direct gap, at Γ, is forbidden or nearly so: its Kane energy 2|p|²/m is under 0.01 eV. The first transition at that point whose mean Kane energy is 1 eV or more lies 0.46 eV higher.", "Direct absorption that is under 1 per μm, but can still matter in a thick piece, begins at the least direct gap of 1.11 eV.", "The polarisations' onsets lie close together: their spread, from where one reaches 1 per μm to where all do, is 0.04 eV.", "Up to 8 eV, the mean ε₂, smoothed by 0.1 eV, has peaks of 5.7 at 3.3 eV and 9.7 at 4.7 eV.", "Light of 589 nm lies above the direct gap, so the index there is the real part of a complex one, which we haven't tested and which can change fast with the wavelength. The mean index rises by 0.0428 from 656 to 486 nm, for an Abbe number of 45.3, which doesn't count, since the crystal absorbs at or near those wavelengths.", "Sunlight (AM1.5G) offers 44.0 mA/cm² above the band gap of 1.11 eV, of which a film 500 nm thick on a mirror, with no reflection at its front, absorbs 25.9. With only the radiative loss of a perfect absorber with that gap, a film's efficiency would be 19.2%.", "The remaining notes are on the crystal's structure and ground state.", "At its size, the gap in r²SCAN+rVV10 is typically 20 to 40% too narrow, by our tests, and can be under half the real one."]}, "run_times": {"this_property": ["HSE06 single point with band energies (12 atoms, 48 k-points, bands at 4 k-points): 39 s on 16 vCPUs (Intel Xeon).", "r²SCAN+rVV10 single point with independent-particle optics (12 atoms, 96 k-points, 48-point k-mesh for the optics, 127 bands, k·p interpolation between the k-points): 76 s on 4 vCPUs (Intel Xeon).", "r²SCAN+rVV10 single point with independent-particle optics (12 atoms, 96 k-points, 1 k-point for the optics, 20 empty bands): 45 s on 4 vCPUs (Intel Xeon).", "Together these used 18 vCPU-minutes."]}}